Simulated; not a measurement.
{"material": "amorphous Al₀.₇Sc₀.₃O₁.₅ on monolayer MoTe₂", "family": "amorphous insulators on monolayer channels", "design": {"channel": "MoTe2", "host": "Al", "guest": "Sc", "share": 0.3, "nitrogen": 0}, "what": "one cell of amorphous Al₀.₇Sc₀.₃O₁.₅", "formula": "Al32Sc14O69", "method": "Quenched from the melt with the learned potential PET-MAD, which also gave the vibrations, and relaxed with its cell in r²SCAN (our DFT code). The gap with vibrations is from one snapshot, so its difference from the gap at rest is noisy. A gap is at Γ. It passes over one filled level for every 20 anions, and up to as many empty ones that are spread over fewer than ten atoms. Our DFT code is version 0.2.0, and VASP is version 6.6.1, in our patched build r10. PET-MAD gives forces in two ways, as the gradient of its energy and by a quicker direct prediction, which needn't agree with it. This cell was quenched with the gradient, and the glasses in the method's own check against measurements with the direct forces. The optical permittivity is from r²SCAN in VASP.", "check_against_measurements": {"summary": "This method failed its check, against 20 barriers for holes by photoemission on MoS₂ and WS₂ of one or more layers. A change of insulator was 1.31 eV off (root mean square), where 0.5 was allowed and predicting no change gives 1.28. The values were 1.0 eV off, and the worst, one each of TiO₂ and ZnO, 2.5 eV. Three changes of channel on silica were 0.95 eV off, against 0.57. Six conduction edges by internal photoemission were from 0.4 eV too low to 1.4 eV too high. These figures are from before hydrogen was tethered to the anions in the melt. The channel's gap, which the barrier for electrons subtracts, is unchecked, as are the density, the permittivity and the bonds.", "properties": {}}, "caveats": ["By our own rule, a cell is partly crystallised if its cations' strongest Bragg peak is over half a perfect crystal's. Glassy ones have 0.15 to 0.4 of it, and some lie between.", "The hybrid's gaps of these glasses can miss those of real films by about 2 eV either way. Silica's is 9.9 eV against a measured 8.9 (Afanas'ev and Stesmans, 2000)."], "quench_ps": 13.8, "partly_crystallised": false, "density_g_cm3": 3.232, "optical_permittivity_zz": 3.19, "gap_ev": {"r2scan": 4.555, "hse06": 5.703, "dielectric_dependent_pbe0": 7.085, "dielectric_dependent_pbe0_with_vibrations": 6.92}, "cations": {"Al": {"anions_around": 4.438, "median_bond_angstrom": 1.796}, "Sc": {"anions_around": 6.071, "median_bond_angstrom": 2.115}}, "largest_force_left_ev_angstrom": 0.025, "structure_from_learned_potential": {"lattice_angstrom": [[11.038, 0.0, 0.0], [0.0, 11.038, 0.0], [0.0, 0.0, 11.038]], "sites_fractional": [["O", 0.2451, 0.2427, 0.4766], ["O", 0.8028, 0.9219, 0.9387], ["O", 0.7234, 0.6035, 0.6635], ["O", 0.6131, 0.3259, 0.0879], ["Al", 0.0348, 0.9791, 0.7148], ["Al", 0.8699, 0.4244, 0.8788], ["Al", 0.5844, 0.414, 0.9474], ["Al", 0.1891, 0.8864, 0.9353], ["O", 0.8793, 0.0315, 0.2362], ["Sc", 0.7403, 0.5977, 0.4557], ["O", 0.8593, 0.7825, 0.2907], ["Al", 0.5412, 0.2493, 0.7101], ["Sc", 0.1439, 0.814, 0.5558], ["O", 0.6058, 0.7759, 0.928], ["Al", 0.4975, 0.2927, 0.2001], ["Sc", 0.5909, 0.1363, 0.9932], ["Al", 0.4726, 0.8551, 0.9807], ["O", 0.8245, 0.7458, 0.53], ["O", 0.9194, 0.5467, 0.4031], ["Al", 0.5009, 0.676, 0.369], ["O", 0.7201, 0.4164, 0.5103], ["Al", 0.8763, 0.8528, 0.4322], ["O", 0.0234, 0.9163, 0.4362], ["Al", 0.3187, 0.4126, 0.0224], ["O", 0.1812, 0.7157, 0.2535], ["O", 0.0545, 0.389, 0.5374], ["Al", 0.7675, 0.2896, 0.1341], ["Sc", 0.0364, 0.0297, 0.1191], ["O", 0.4263, 0.4371, 0.9018], ["O", 0.7732, 0.4372, 0.2212], ["O", 0.2448, 0.0375, 0.872], ["O", 0.7788, 0.6778, 0.0878], ["O", 0.9674, 0.5845, 0.6667], ["Al", 0.7147, 0.4435, 0.6775], ["O", 0.721, 0.4915, 0.8696], ["O", 0.4689, 0.6452, 0.7344], ["O", 0.1943, 0.4402, 0.3519], ["O", 0.4702, 0.9697, 0.5915], ["O", 0.0134, 0.1771, 0.4681], ["Al", 0.9477, 0.8137, 0.9199], ["Al", 0.7236, 0.0523, 0.3085], ["Al", 0.0227, 0.5429, 0.53], ["O", 0.9967, 0.5412, 0.1606], ["Sc", 0.7871, 0.8604, 0.1334], ["O", 0.2591, 0.5742, 0.791], ["O", 0.3371, 0.8042, 0.9136], ["O", 0.3763, 0.58, 0.3807], ["O", 0.9638, 0.8468, 0.0818], ["Al", 0.3317, 0.7141, 0.7817], ["O", 0.4911, 0.143, 0.1481], ["Al", 0.6661, 0.9129, 0.8416], ["Al", 0.9225, 0.4577, 0.2726], ["Sc", 0.3589, 0.4004, 0.4235], ["O", 0.1661, 0.0185, 0.6248], ["O", 0.655, 0.9706, 0.1821], ["O", 0.7258, 0.2161, 0.3035], ["O", 0.8035, 0.0001, 0.4488], ["O", 0.5859, 0.2629, 0.8652], ["Al", 0.4084, 0.4892, 0.7442], ["Al", 0.2197, 0.5991, 0.3544], ["O", 0.2692, 0.8226, 0.6909], ["Sc", 0.0604, 0.3886, 0.0627], ["O", 0.8731, 0.3547, 0.0233], ["Al", 0.4999, 0.0034, 0.2275], ["O", 0.7058, 0.0577, 0.7696], ["O", 0.099, 0.7354, 0.9181], ["O", 0.5781, 0.0206, 0.386], ["O", 0.4541, 0.8191, 0.3326], ["Sc", 0.9825, 0.2605, 0.6457], ["O", 0.1395, 0.6442, 0.4864], ["O", 0.8425, 0.3505, 0.7355], ["O", 0.0269, 0.154, 0.9806], ["Al", 0.7079, 0.6488, 0.9415], ["Al", 0.6899, 0.5641, 0.164], ["O", 0.6244, 0.2006, 0.5755], ["O", 0.184, 0.9269, 0.0905], ["Al", 0.5966, 0.7039, 0.6573], ["O", 0.5972, 0.5543, 0.0361], ["O", 0.555, 0.4117, 0.6956], ["O", 0.5745, 0.6857, 0.5058], ["O", 0.3907, 0.1884, 0.6981], ["Al", 0.2675, 0.2751, 0.6395], ["Al", 0.138, 0.5807, 0.8978], ["Sc", 0.2832, 0.873, 0.237], ["Al", 0.1645, 0.1785, 0.894], ["Al", 0.6529, 0.2879, 0.4373], ["Al", 0.9656, 0.0587, 0.3719], ["O", 0.3816, 0.3877, 0.1637], ["O", 0.2023, 0.5193, 0.0311], ["O", 0.6572, 0.8445, 0.6958], ["Sc", 0.8575, 0.0936, 0.8875], ["Al", 0.0973, 0.3118, 0.4012], ["O", 0.3597, 0.0333, 0.3199], ["O", 0.4298, 0.8954, 0.1248], ["Al", 0.435, 0.9389, 0.4386], ["O", 0.0178, 0.476, 0.8951], ["O", 0.5275, 0.985, 0.9043], ["O", 0.2693, 0.8877, 0.448], ["O", 0.1464, 0.2502, 0.7432], ["O", 0.1077, 0.0729, 0.2811], ["Al", 0.8719, 0.7068, 0.6839], ["Sc", 0.6548, 0.0143, 0.5916], ["O", 0.7644, 0.1524, 0.0376], ["O", 0.6295, 0.6151, 0.2988], ["O", 0.0057, 0.323, 0.263], ["Sc", 0.2033, 0.0615, 0.4337], ["O", 0.842, 0.7104, 0.8488], ["O", 0.2179, 0.2916, 0.9902], ["Sc", 0.3322, 0.0015, 0.7133], ["Sc", 0.0062, 0.7115, 0.1978], ["O", 0.036, 0.9433, 0.8733], ["O", 0.9865, 0.8348, 0.6705], ["O", 0.9393, 0.1031, 0.7196], ["O", 0.336, 0.4172, 0.6142], ["O", 0.5144, 0.3223, 0.3602]]}, "structure_after_r2scan": {"lattice_angstrom": [[11.156, -0.198, -0.025], [-0.198, 11.238, -0.1], [-0.025, -0.1, 10.645]], "sites_fractional": [["O", 0.2372, 0.2469, 0.4656], ["O", 0.8143, 0.9375, 0.938], ["O", 0.7185, 0.6108, 0.6721], ["O", 0.6112, 0.3346, 0.0858], ["Al", 0.0376, 0.9792, 0.7197], ["Al", 0.8774, 0.4219, 0.8791], ["Al", 0.5824, 0.414, 0.9368], ["Al", 0.2042, 0.8856, 0.9377], ["O", 0.8785, 0.0293, 0.2306], ["Sc", 0.7369, 0.6012, 0.4525], ["O", 0.8437, 0.7853, 0.2909], ["Al", 0.5342, 0.261, 0.6991], ["Sc", 0.1394, 0.8159, 0.5535], ["O", 0.6244, 0.7824, 0.9435], ["Al", 0.5012, 0.2902, 0.199], ["Sc", 0.5853, 0.1359, 0.9794], ["Al", 0.483, 0.85, 0.9828], ["O", 0.8221, 0.7483, 0.5321], ["O", 0.9212, 0.5564, 0.3997], ["Al", 0.4961, 0.6712, 0.3676], ["O", 0.7228, 0.4238, 0.5109], ["Al", 0.8677, 0.8586, 0.4346], ["O", 0.0163, 0.9192, 0.4358], ["Al", 0.3194, 0.41, 0.031], ["O", 0.167, 0.7131, 0.2579], ["O", 0.0503, 0.3914, 0.5399], ["Al", 0.7633, 0.2908, 0.1355], ["Sc", 0.0384, 0.0183, 0.1114], ["O", 0.422, 0.4325, 0.9032], ["O", 0.7708, 0.4385, 0.2222], ["O", 0.2575, 0.0435, 0.8798], ["O", 0.7857, 0.6668, 0.0925], ["O", 0.9506, 0.5805, 0.6703], ["Al", 0.7205, 0.451, 0.6836], ["O", 0.7339, 0.4892, 0.8689], ["O", 0.4673, 0.6505, 0.7364], ["O", 0.184, 0.4407, 0.3433], ["O", 0.4706, 0.9699, 0.5961], ["O", 0.004, 0.1813, 0.4702], ["Al", 0.9683, 0.8078, 0.9155], ["Al", 0.7259, 0.0531, 0.3033], ["Al", 0.0185, 0.5416, 0.5353], ["O", 0.9963, 0.5372, 0.1558], ["Sc", 0.782, 0.8574, 0.1228], ["O", 0.2612, 0.5735, 0.7909], ["O", 0.3442, 0.8019, 0.9163], ["O", 0.3671, 0.5792, 0.373], ["O", 0.9629, 0.8388, 0.0828], ["Al", 0.3292, 0.7148, 0.7773], ["O", 0.493, 0.1432, 0.1436], ["Al", 0.676, 0.9185, 0.8448], ["Al", 0.9202, 0.4581, 0.2715], ["Sc", 0.3537, 0.3998, 0.3951], ["O", 0.1661, 0.017, 0.6242], ["O", 0.6544, 0.9682, 0.1757], ["O", 0.7259, 0.2162, 0.3018], ["O", 0.8007, 0.0032, 0.451], ["O", 0.5802, 0.2651, 0.8579], ["Al", 0.4071, 0.4939, 0.7435], ["Al", 0.2107, 0.5972, 0.355], ["O", 0.2652, 0.8253, 0.6934], ["Sc", 0.0623, 0.3831, 0.0688], ["O", 0.8764, 0.3445, 0.0215], ["Al", 0.5017, 0.007, 0.2236], ["O", 0.7049, 0.0656, 0.7749], ["O", 0.109, 0.7287, 0.9205], ["O", 0.5786, 0.0188, 0.3852], ["O", 0.448, 0.8108, 0.3412], ["Sc", 0.9835, 0.2577, 0.6487], ["O", 0.1395, 0.6411, 0.4974], ["O", 0.8428, 0.3454, 0.7333], ["O", 0.0292, 0.1492, 0.9803], ["Al", 0.7163, 0.6478, 0.9396], ["Al", 0.6859, 0.5568, 0.1597], ["O", 0.6251, 0.2059, 0.5741], ["O", 0.1886, 0.9238, 0.0977], ["Al", 0.5973, 0.708, 0.6606], ["O", 0.5968, 0.5563, 0.0231], ["O", 0.5578, 0.4214, 0.7015], ["O", 0.5753, 0.681, 0.5051], ["O", 0.3882, 0.1908, 0.6844], ["Al", 0.2683, 0.2788, 0.633], ["Al", 0.1454, 0.5767, 0.9058], ["Sc", 0.2847, 0.8588, 0.2392], ["Al", 0.1693, 0.1764, 0.897], ["Al", 0.6561, 0.2932, 0.4366], ["Al", 0.9647, 0.0595, 0.3714], ["O", 0.3799, 0.3792, 0.1797], ["O", 0.2096, 0.5154, 0.0409], ["O", 0.6581, 0.85, 0.6952], ["Sc", 0.8527, 0.1103, 0.8919], ["Al", 0.0904, 0.3118, 0.3998], ["O", 0.3634, 0.0301, 0.3191], ["O", 0.4319, 0.892, 0.1272], ["Al", 0.4343, 0.9372, 0.4391], ["O", 0.0265, 0.4691, 0.8955], ["O", 0.5317, 0.9766, 0.9008], ["O", 0.2637, 0.8895, 0.4436], ["O", 0.1522, 0.2476, 0.743], ["O", 0.104, 0.0801, 0.2794], ["Al", 0.8695, 0.7075, 0.6859], ["Sc", 0.6517, 0.0214, 0.592], ["O", 0.7504, 0.1565, 0.0405], ["O", 0.6189, 0.6069, 0.2939], ["O", 0.9946, 0.3239, 0.2617], ["Sc", 0.2083, 0.0628, 0.4254], ["O", 0.8462, 0.7172, 0.8546], ["O", 0.2178, 0.2896, 0.0004], ["Sc", 0.3316, 0.0059, 0.7126], ["Sc", 0.9876, 0.7047, 0.2035], ["O", 0.0585, 0.9378, 0.8801], ["O", 0.9879, 0.8323, 0.6797], ["O", 0.9453, 0.099, 0.725], ["O", 0.3408, 0.4173, 0.6079], ["O", 0.5183, 0.3225, 0.3624]]}, "run_times": ["r²SCAN and HSE06 on the channel in our DFT code, 2 runs (3 to 12 atoms): 17 to 235 s each on 16 vCPUs (AMD EPYC, Intel Xeon).", "melt and quench of the film with PET-MAD, 16 runs (172 atoms): 2,615 to 3,579 s each on 4 vCPUs (AMD EPYC).", "relaxation of the sheet on the film with PET-MAD and D3, 16 runs (208 atoms): 387 to 1,013 s each on 4 vCPUs (AMD EPYC, Intel Xeon).", "r²SCAN+rVV10 relaxation of the stack in our DFT code, 16 runs (208 atoms): 104 to 449 s each on 16 vCPUs (AMD EPYC, Intel Xeon).", "melt, quench and vibrations of the glass with PET-MAD, on its energy's gradient, 6 runs (115 atoms): 3,943 to 4,009 s each on 4 vCPUs (AMD EPYC).", "r²SCAN relaxation of the glass in our DFT code, 6 runs (115 atoms): 74 to 357 s each on 16 vCPUs (AMD EPYC, Intel Xeon).", "levels of the glass in our DFT code, once with HSE06 and twice with dielectric-dependent PBE0, 6 runs (115 atoms): 177 to 557 s each on 16 vCPUs (AMD EPYC, Intel Xeon)."]}